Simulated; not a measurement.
{"material": "amorphous Y₀.₈Al₀.₂O₁.₅ on Ge", "family": "amorphous insulators on silicon, germanium and other cubic channels", "design": {"channel": "Ge", "host": "Y", "guest": "Al", "share": 0.2, "nitrogen": 0}, "what": "one cell of amorphous Y₀.₈Al₀.₂O₁.₅", "formula": "Al8Y32O60", "method": "Quenched from the melt with the learned potential PET-MAD, which also gave the vibrations, and relaxed with its cell in r²SCAN (our DFT code). The gap with vibrations is from one snapshot, so its difference from the gap at rest is noisy. A gap is at Γ. It passes over one filled level for every 20 anions, and up to as many empty ones that are spread over fewer than ten atoms. The optical permittivity is from r²SCAN in VASP.", "check_against_measurements": {"summary": "This method failed its check, against internal photoemission from one group on 12 channels and photoemission from seven groups on silicon. Between channels, a change in the insulator's conduction edge over the channel's valence edge was 0.68 eV off (root mean square), where 0.5 was allowed and predicting no change gives 0.70. A change of insulator was 0.69 eV off for electrons, against 0.64, and 0.87 for holes, against 0.92. Without silica, both were about twice as far off as predicting no change. Against internal photoemission, the conduction edges of insulators other than silica lay 0.5 eV too low on silicon, on average, and 0.5 eV too high on germanium. Barriers for holes were 0.7 eV too high on average, and Al₂O₃'s and HfO₂'s on silicon 0.9 to 2.3 eV too high. Nine of the alloy channels weren't compared, SiGe among them. The channel's gap, which the barrier for electrons subtracts, is unchecked, as are the density, the permittivity and the bonds.", "properties": {}}, "caveats": ["By our own rule, a cell is partly crystallised if its cations' strongest Bragg peak is over half a perfect crystal's. Glassy ones have 0.15 to 0.4 of it, and some lie between.", "The hybrid's gaps of these glasses can miss those of real films by about 2 eV either way. Silica's is 9.9 eV against a measured 8.9 (Afanas'ev and Stesmans, 2000)."], "quench_ps": 14.1, "partly_crystallised": false, "density_g_cm3": 4.461, "optical_permittivity_zz": 3.466, "gap_ev": {"r2scan": 4.227, "hse06": 5.192, "dielectric_dependent_pbe0": 6.27, "dielectric_dependent_pbe0_with_vibrations": 6.136}, "cations": {"Al": {"anions_around": 4.0, "median_bond_angstrom": 1.768}, "Y": {"anions_around": 6.0, "median_bond_angstrom": 2.278}}, "largest_force_left_ev_angstrom": 0.033, "structure_from_learned_potential": {"lattice_angstrom": [[11.43, 0.0, 0.0], [0.0, 11.43, 0.0], [0.0, 0.0, 11.43]], "sites_fractional": [["Al", 0.0056, 0.4506, 0.0014], ["O", 0.1229, 0.437, 0.8997], ["O", 0.3672, 0.9722, 0.1086], ["Y", 0.4403, 0.6729, 0.0608], ["Y", 0.9247, 0.1439, 0.1098], ["Y", 0.6635, 0.4695, 0.1028], ["Y", 0.5874, 0.1708, 0.0264], ["Y", 0.3868, 0.5351, 0.6081], ["O", 0.9396, 0.3153, 0.0201], ["O", 0.5094, 0.416, 0.512], ["O", 0.6816, 0.4294, 0.7418], ["Y", 0.7027, 0.9096, 0.0786], ["O", 0.6604, 0.1771, 0.5075], ["Y", 0.3947, 0.9851, 0.9164], ["O", 0.4495, 0.407, 0.769], ["Y", 0.2406, 0.0979, 0.6539], ["Y", 0.4582, 0.4484, 0.3292], ["O", 0.5975, 0.9835, 0.9326], ["Al", 0.368, 0.1719, 0.4365], ["Y", 0.1753, 0.6496, 0.2382], ["O", 0.4814, 0.094, 0.373], ["O", 0.2418, 0.0886, 0.4559], ["Y", 0.9122, 0.4074, 0.3205], ["O", 0.6261, 0.8987, 0.6979], ["Y", 0.637, 0.6941, 0.32], ["Al", 0.2062, 0.3969, 0.3997], ["O", 0.6202, 0.8639, 0.4216], ["O", 0.2729, 0.5118, 0.3214], ["Y", 0.7987, 0.5106, 0.616], ["Al", 0.8987, 0.6852, 0.4055], ["Al", 0.0841, 0.8904, 0.8369], ["O", 0.8671, 0.9645, 0.1511], ["Y", 0.9945, 0.9452, 0.5829], ["O", 0.0816, 0.3265, 0.3475], ["Al", 0.9432, 0.8947, 0.2622], ["Y", 0.8962, 0.6917, 0.8297], ["O", 0.4818, 0.6733, 0.683], ["Y", 0.0868, 0.3825, 0.7128], ["O", 0.7878, 0.7669, 0.9766], ["O", 0.7825, 0.1321, 0.9683], ["Y", 0.7546, 0.0095, 0.7999], ["O", 0.4175, 0.1821, 0.949], ["O", 0.0881, 0.0679, 0.1847], ["O", 0.8534, 0.2233, 0.2697], ["O", 0.5376, 0.5668, 0.196], ["Y", 0.1017, 0.6283, 0.569], ["Y", 0.5638, 0.2882, 0.6364], ["O", 0.7129, 0.1833, 0.739], ["O", 0.355, 0.508, 0.9856], ["O", 0.5879, 0.5837, 0.9383], ["O", 0.185, 0.445, 0.5479], ["O", 0.4151, 0.1741, 0.5856], ["Y", 0.5912, 0.7432, 0.815], ["O", 0.8158, 0.9957, 0.6032], ["O", 0.6181, 0.0572, 0.179], ["Y", 0.7394, 0.8171, 0.564], ["Y", 0.3203, 0.3369, 0.8992], ["O", 0.3234, 0.7928, 0.2892], ["O", 0.3825, 0.9867, 0.7234], ["O", 0.4789, 0.6343, 0.4179], ["O", 0.2696, 0.6889, 0.5197], ["O", 0.2537, 0.7171, 0.0782], ["O", 0.0572, 0.5458, 0.1135], ["O", 0.2324, 0.6166, 0.7291], ["O", 0.0147, 0.5886, 0.3807], ["O", 0.328, 0.3032, 0.3758], ["Y", 0.2069, 0.6151, 0.9188], ["O", 0.9718, 0.5562, 0.6911], ["Y", 0.8426, 0.1972, 0.5817], ["Al", 0.374, 0.748, 0.4264], ["O", 0.4133, 0.7858, 0.8908], ["Y", 0.6614, 0.1819, 0.318], ["O", 0.2181, 0.2535, 0.7583], ["Y", 0.3313, 0.8009, 0.6865], ["O", 0.8853, 0.5389, 0.9537], ["O", 0.7641, 0.6341, 0.463], ["O", 0.9809, 0.9673, 0.3893], ["Y", 0.1893, 0.9157, 0.1126], ["O", 0.1523, 0.9012, 0.6929], ["O", 0.6285, 0.3498, 0.953], ["Y", 0.4679, 0.9388, 0.2612], ["O", 0.7497, 0.6861, 0.7095], ["O", 0.5901, 0.3237, 0.2115], ["O", 0.1827, 0.9655, 0.9275], ["O", 0.0663, 0.7488, 0.8986], ["Y", 0.0824, 0.1315, 0.368], ["O", 0.8428, 0.7719, 0.2897], ["O", 0.9142, 0.3165, 0.7175], ["Al", 0.573, 0.4578, 0.8496], ["O", 0.5738, 0.8004, 0.1663], ["O", 0.0342, 0.1341, 0.5693], ["Y", 0.8032, 0.3041, 0.8672], ["O", 0.802, 0.5411, 0.212], ["O", 0.9476, 0.7622, 0.5318], ["O", 0.0477, 0.7978, 0.1971], ["Y", 0.5248, 0.0015, 0.5619], ["O", 0.4007, 0.8726, 0.5128], ["O", 0.9355, 0.9137, 0.7938], ["Y", 0.9045, 0.6724, 0.1117], ["O", 0.8344, 0.3733, 0.4857]]}, "structure_after_r2scan": {"lattice_angstrom": [[11.485, 0.19, -0.145], [0.19, 11.448, -0.096], [-0.145, -0.096, 11.389]], "sites_fractional": [["Al", 0.0081, 0.4477, 0.9987], ["O", 0.1231, 0.428, 0.8972], ["O", 0.3595, 0.969, 0.11], ["Y", 0.4403, 0.6745, 0.0567], ["Y", 0.9225, 0.1452, 0.1107], ["Y", 0.6603, 0.4653, 0.1055], ["Y", 0.589, 0.1732, 0.0267], ["Y", 0.3837, 0.533, 0.6124], ["O", 0.9355, 0.3206, 0.027], ["O", 0.506, 0.4174, 0.5127], ["O", 0.6796, 0.4326, 0.7428], ["Y", 0.6982, 0.9071, 0.0834], ["O", 0.6673, 0.1945, 0.503], ["Y", 0.3941, 0.9888, 0.9215], ["O", 0.4483, 0.4065, 0.7666], ["Y", 0.24, 0.0956, 0.6501], ["Y", 0.4564, 0.45, 0.3297], ["O", 0.6004, 0.9873, 0.9342], ["Al", 0.3714, 0.1732, 0.4383], ["Y", 0.1764, 0.6532, 0.2381], ["O", 0.485, 0.0896, 0.3789], ["O", 0.2457, 0.0937, 0.4526], ["Y", 0.9134, 0.4058, 0.3224], ["O", 0.6297, 0.8985, 0.7003], ["Y", 0.6328, 0.6913, 0.3216], ["Al", 0.2076, 0.396, 0.3968], ["O", 0.6142, 0.8605, 0.4254], ["O", 0.2702, 0.5105, 0.3207], ["Y", 0.7989, 0.5107, 0.6198], ["Al", 0.8981, 0.6842, 0.4038], ["Al", 0.0853, 0.8937, 0.8329], ["O", 0.8581, 0.9721, 0.1582], ["Y", 0.9932, 0.9454, 0.5796], ["O", 0.0851, 0.324, 0.3437], ["Al", 0.9401, 0.8928, 0.2609], ["Y", 0.9018, 0.6962, 0.8287], ["O", 0.483, 0.6681, 0.6903], ["Y", 0.0836, 0.3778, 0.706], ["O", 0.7885, 0.769, 0.9737], ["O", 0.7827, 0.1375, 0.9677], ["Y", 0.7556, 0.0122, 0.8015], ["O", 0.4177, 0.1829, 0.952], ["O", 0.0854, 0.0655, 0.1821], ["O", 0.8547, 0.222, 0.2742], ["O", 0.5354, 0.5648, 0.1968], ["Y", 0.1029, 0.6279, 0.571], ["Y", 0.564, 0.2883, 0.636], ["O", 0.7151, 0.1855, 0.7378], ["O", 0.3573, 0.508, 0.9804], ["O", 0.5887, 0.5847, 0.9405], ["O", 0.1854, 0.4444, 0.5461], ["O", 0.4185, 0.1715, 0.589], ["Y", 0.5974, 0.7436, 0.8184], ["O", 0.814, 0.9974, 0.5993], ["O", 0.6085, 0.0548, 0.1782], ["Y", 0.7423, 0.8175, 0.5653], ["Y", 0.3221, 0.3363, 0.8945], ["O", 0.3183, 0.7955, 0.2931], ["O", 0.3801, 0.9846, 0.7279], ["O", 0.4784, 0.6355, 0.4156], ["O", 0.2694, 0.6859, 0.5217], ["O", 0.2537, 0.7151, 0.0772], ["O", 0.0643, 0.5485, 0.1052], ["O", 0.2333, 0.6172, 0.7333], ["O", 0.0158, 0.5888, 0.376], ["O", 0.3329, 0.3038, 0.3748], ["Y", 0.1989, 0.6077, 0.9228], ["O", 0.9751, 0.5562, 0.6894], ["Y", 0.8435, 0.1995, 0.5831], ["Al", 0.37, 0.7473, 0.4305], ["O", 0.4228, 0.792, 0.8946], ["Y", 0.6633, 0.1767, 0.3171], ["O", 0.2212, 0.2528, 0.752], ["Y", 0.3309, 0.7978, 0.6952], ["O", 0.8932, 0.5428, 0.9459], ["O", 0.7676, 0.633, 0.4607], ["O", 0.9881, 0.964, 0.387], ["Y", 0.1849, 0.9117, 0.1066], ["O", 0.151, 0.8992, 0.6905], ["O", 0.6249, 0.3504, 0.9504], ["Y", 0.4635, 0.9377, 0.2619], ["O", 0.753, 0.687, 0.7088], ["O", 0.5931, 0.3196, 0.2088], ["O", 0.183, 0.9689, 0.9242], ["O", 0.0712, 0.7547, 0.8946], ["Y", 0.0819, 0.1298, 0.3666], ["O", 0.842, 0.7729, 0.2879], ["O", 0.9126, 0.3179, 0.7227], ["Al", 0.5695, 0.4608, 0.8484], ["O", 0.5713, 0.7985, 0.1664], ["O", 0.0358, 0.1334, 0.5688], ["Y", 0.8008, 0.3072, 0.8684], ["O", 0.8025, 0.5386, 0.2088], ["O", 0.9462, 0.7628, 0.5315], ["O", 0.0426, 0.7971, 0.1896], ["Y", 0.517, 0.9931, 0.5671], ["O", 0.3944, 0.8685, 0.5222], ["O", 0.936, 0.9201, 0.7925], ["Y", 0.9024, 0.6667, 0.1111], ["O", 0.8491, 0.3762, 0.4904]]}, "run_times": ["r²SCAN and HSE06 on the channel's crystal in our DFT code (8 atoms): 44 s on 16 vCPUs (Intel Xeon).", "melt, quench and vibrations of the glass with PET-MAD, 6 runs (100 atoms): 1,628 to 1,835 s each on 4 vCPUs (AMD EPYC, Intel Xeon).", "r²SCAN relaxation of the glass in our DFT code, 6 runs (100 atoms): 88 to 340 s each on 16 vCPUs (AMD EPYC, Intel Xeon).", "levels of the glass in our DFT code, once with HSE06 and twice with dielectric-dependent PBE0, 6 runs (100 atoms): 212 to 380 s each on 16 vCPUs (AMD EPYC, Intel Xeon).", "melt and quench of the insulator on the channel with PET-MAD, 10 runs (229 atoms): 599 to 1,861 s each on 16 vCPUs (AMD EPYC, Intel Xeon).", "r²SCAN relaxation of the stack in our DFT code, 10 runs (229 atoms): 166 to 407 s each on 16 vCPUs (AMD EPYC, Intel Xeon)."]}